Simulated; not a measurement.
{"material": "amorphous Dy₀.₆Al₀.₄O₁.₅ on monolayer WS₂", "family": "amorphous insulators on monolayer channels", "design": {"channel": "WS2", "host": "Dy", "guest": "Al", "share": 0.4, "nitrogen": 0}, "what": "band alignment of amorphous Dy₀.₆Al₀.₄O₁.₅ and monolayer WS₂, as the mean of 16 stacks", "method": "A stack is periodic, with one perfect trigonal prismatic sheet of 12 formula units between the two faces of a film of the insulator. The film was melted and quenched alone by the learned potential PET-MAD, with every mass set to 25 u, and four hydrogens on each face, which extra anions balance (two H₂O in an oxide). Restraints kept it within 21 Å, the anions apart, and each hydrogen on an anion near its face. That potential, with D3's dispersion, laid the sheet on the film and set the stack's height. Then r²SCAN+rVV10 relaxed its atoms for up to about eight steps at Γ, and r²SCAN at one other k-point lined up the sheet and the film's middle by the potentials at their atoms. The insulator's edges are medians over 6 cells of the glass alone, which PET-MAD quenched and r²SCAN relaxed. They are from PBE0 with 1/ε∞ of exact exchange, in one snapshot of PET-MAD's zero-point and 300 K vibrations. The sheet is cut from the 2H crystal, as r²SCAN+rVV10 relaxes that. Its edges are the free sheet's in HSE06, each moved as spin–orbit coupling moves r²SCAN's. The code is our DFT code, but for the crystal, the spin–orbit shifts and the glass's ε∞, which are VASP's. The optical permittivity is from r²SCAN in VASP.", "check_against_measurements": {"summary": "This method failed its check, against 20 barriers for holes by photoemission on MoS₂ and WS₂ of one or more layers. A change of insulator was 1.31 eV off (root mean square), where 0.5 was allowed and predicting no change gives 1.28. The values were 1.0 eV off, and the worst, one each of TiO₂ and ZnO, 2.5 eV. Three changes of channel on silica were 0.95 eV off, against 0.57. Six conduction edges by internal photoemission were from 0.4 eV too low to 1.4 eV too high. These figures are from before hydrogen was tethered to the anions in the melt. The channel's gap, which the barrier for electrons subtracts, is unchecked, as are the density, the permittivity and the bonds.", "properties": {}}, "known_limit": "Where our DFT code holds a lanthanide's 4f shell in the core, it uses pslibrary's PAW files with an added f projector. That projector was set by agreement with VASP, so a repeat in VASP isn't wholly independent.", "caveats": ["The barriers rest on the dipoles of the film's faces, which the potential and the assumed amount of hydrogen set, and the standard errors leave that out. The potential feels no long-range field, and nothing keeps a film unpolarised. So a stack's barriers are for the film's middle, between faces whose own can differ by 2 eV. An insulator that is grown on a sheet may meet it quite differently, and its screening of the sheet's gap isn't included.", "A stack has a gap if r²SCAN gives it over 0.3 eV at its one k-point. The others are averaged in, and the mean is unsound if they are the majority.", "The learned potential treated Dy as Y. DFT has Dy with its 4f shell in the core, so the edges leave out any 4f levels.", "By our own rule, a cell is partly crystallised if its cations' strongest Bragg peak is over half a perfect crystal's. Glassy ones have 0.15 to 0.4 of it, and some lie between.", "The hybrid's gaps of these glasses can miss those of real films by about 2 eV either way. Silica's is 9.9 eV against a measured 8.9 (Afanas'ev and Stesmans, 2000).", "The quick quench leaves defects in some films, such as molecules of water, or silicon with under four anions."], "percent_of_stacks_with_a_gap": 100.0, "channel_gap_ev": 2.09, "values": {"electron_barrier_ev": 2.93, "hole_barrier_ev": 1.237, "insulator_gap_ev": 6.257, "density_g_cm3": 6.412, "optical_permittivity": 3.357}, "standard_errors_of_sampling": {"electron_barrier_ev": 0.082, "hole_barrier_ev": 0.1, "insulator_gap_ev": 0.064, "density_g_cm3": 0.075, "optical_permittivity": 0.038}, "standard_deviation_between_stacks_ev": 0.314, "with_the_glass_edges_from": {"r2scan": {"electron_barrier_ev": 2.232, "hole_barrier_ev": -0.064}, "hse06": {"electron_barrier_ev": 2.529, "hole_barrier_ev": 0.649}, "dielectric_dependent_pbe0_at_rest": {"electron_barrier_ev": 3.012, "hole_barrier_ev": 1.324}}, "partly_crystallised_but_counted_with_the_rest": {"stacks": "0 of 16", "cells_of_the_glass": "0 of 6"}, "estimate_for_four_sheets": {"how": "No such stack was calculated. Four free sheets' edges are placed by the potentials at their outermost sheet's atoms, in the monolayer's line-up. They are from a 6×6 k-mesh, which can widen the gap by about 0.1 eV.", "electron_barrier_ev": 2.965, "hole_barrier_ev": 1.618, "channel_gap_ev": 1.674}, "definitions": "The barrier for holes is the channel's valence edge less the insulator's, and that for electrons is the insulator's conduction edge less the channel's. By our own rule, the glass's valence edge passes over one filled level for every 20 anions, which in oxides usually puts it 0.2 to 0.7 eV under the highest, and with nitrogen can put it further. Its conduction edge passes over up to as many empty levels that are spread over fewer than ten atoms.", "run_times": ["r²SCAN and HSE06 on the channel in our DFT code, 2 runs (3 to 12 atoms): 22 to 28 s each on 16 vCPUs (AMD EPYC, Intel Xeon).", "melt, quench and vibrations of the glass with PET-MAD, 6 runs (105 atoms): 849 to 992 s each on 4 vCPUs (Intel Xeon).", "r²SCAN relaxation of the glass in our DFT code, 6 runs (105 atoms): 105 to 225 s each on 16 vCPUs (AMD EPYC).", "levels of the glass in our DFT code, once with HSE06 and twice with dielectric-dependent PBE0, 6 runs (105 atoms): 198 to 584 s each on 16 vCPUs (AMD EPYC, Intel Xeon).", "melt and quench of the film with PET-MAD, 16 runs (132 atoms): 910 to 2,129 s each on 4 vCPUs (AMD EPYC, Intel Xeon).", "relaxation of the sheet on the film with PET-MAD and D3, 16 runs (168 atoms): 279 to 630 s each on 4 vCPUs (AMD EPYC, Intel Xeon).", "r²SCAN+rVV10 relaxation of the stack in our DFT code, 16 runs (168 atoms): 64 to 217 s each on 16 vCPUs (AMD EPYC, Intel Xeon)."]}